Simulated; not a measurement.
{"formula": "(C4H6O2N2)(C2H2O4)·2H2O", "space_group": "P-1", "property": "refractive index and optical absorption", "method": {"name": "r²SCAN+rVV10 by independent particles, moved to HSE06's gap, without excitons, local fields, phonons or spin–orbit coupling", "program": "dft", "known_error": "In our tests on three crystals of molecules or rare-gas atoms the refractive index was 6 to 9% too high, partly because their relaxed cells are denser than the measured ones."}, "notes": ["Local fields, which are strong in a molecule or a molecular ion, would lower the index most along its bonds, and can halve the birefringence, though they hardly changed a carbonate's.", "The onsets rest on HSE06's gap, which is too narrow in such crystals, and leave out excitons, which lower a real edge and so take back much of that error, or reverse it. In our two tests, that gap lay 0.3 and 0.4 eV above the measured edge of absorption.", "Coordinates of k are in the reciprocal axes of the conventional cell.", "The remaining notes are on the crystal's structure and ground state.", "In a crystal of molecules, the gap in r²SCAN+rVV10 was typically 35 to 45% narrower than by G₀W₀ in our tests."], "structure": {"cell": {"a": 6.094, "b": 6.064, "c": 7.18, "alpha": 84.91, "beta": 82.35, "gamma": 65.17}, "sites": [["C", "2i", 0.1015, 0.2847, 0.1217], ["C", "2i", 0.1563, 0.6136, 0.9234], ["C", "2i", 0.3982, 0.5999, 0.4486], ["H", "2i", 0.0645, 0.6852, 0.3897], ["H", "2i", 0.099, 0.2802, 0.2745], ["H", "2i", 0.1908, -0.0021, 0.7445], ["H", "2i", 0.1879, 0.0957, 0.0788], ["H", "2i", 0.2944, 0.1893, 0.6563], ["H", "2i", 0.4146, 0.3608, 0.067], ["O", "2i", 0.1454, 0.1693, 0.7043], ["O", "2i", 0.2081, 0.5525, 0.4578], ["O", "2i", 0.288, 0.7194, 0.854], ["O", "2i", 0.4206, 0.7776, 0.3707], ["N", "2i", 0.2397, 0.417, 0.0338]], "relaxed_in": "r²SCAN+rVV10", "starting_structure": "a measured one from the Crystallography Open Database"}, "values": {"refractive_index_at_long_wavelengths": 1.59, "electronic_permittivity": 2.52, "refractive_index_at_589_nm": 1.6, "refractive_index_at_589_nm_by_polarisation": {"at 35° from c": 1.44, "at 31° from a": 1.6, "at 33° from b": 1.76}, "birefringence_at_long_wavelengths": 0.301, "birefringence_at_589_nm": 0.318, "abbe_number": 51, "onset_of_direct_absorption_at_1_per_μm_eV": 5.47, "onset_above_band_gap_eV": 0.11, "onset_of_direct_absorption_at_10_per_μm_eV": 5.69, "direct_absorption_at_589_nm_per_μm": 0, "efficiency_of_an_ideal_solar_cell_0.5_μm_thick_by_direct_absorption_percent": 0.0}, "ground_state": {"method": "r²SCAN+rVV10", "program": "dft", "energy_above_hull_meV_per_atom": 120, "magnetic_order": "none"}, "notes_on_the_results": {"notes": ["Every transition is moved up by 1.34 eV, which makes the least direct gap 5.44 eV, as in HSE06. The band gap in HSE06 is 5.36 eV, and without phonons nothing is absorbed between the two.", "The transition across r²SCAN+rVV10's least direct gap, at the zone-boundary point k = (0.5, 0.5, 0.5), is weak: its Kane energy 2|p|²/m is 0.02 eV, as a mean over polarisations. The first transition at that point whose mean Kane energy is 1 eV or more lies 1.76 eV higher.", "Some polarisation reaches 1 per μm at 5.45 eV, and at 5.72 eV all of them do, a spread of 0.27 eV. The first polarisation lies at 24° from c and the last at 22° from b, 69° apart. In between, the strongest absorption falls back to 1.0 per μm, at 5.58 eV.", "Up to 12 eV, the mean ε₂, smoothed by 0.1 eV, has peaks of 0.68 at 5.8 eV, 3.5 at 7.2 eV, 1.5 at 9.7 eV and 2.0 at 10.9 eV.", "The remaining notes are on the crystal's structure and ground state.", "Its volume ends 5% smaller than in the measured structure from which it began. The calculation leaves out thermal and zero-point expansion.", "Another structure of this formula, a measured one (COD 2102809) in space group P2_1/c, made of separate C₆H₁₂O₈N₂ molecules, lies 11 meV per atom below the crystal."]}, "run_times": {"this_property": ["HSE06 single point with band energies (28 atoms, 3×3×3 k-mesh, bands at 9 k-points): 15 s on 16 vCPUs (AMD EPYC).", "r²SCAN+rVV10 single point with independent-particle optics (28 atoms, 80 k-points, 110 bands, k·p interpolation between the k-points): 23 s on 16 vCPUs (AMD EPYC).", "r²SCAN+rVV10 single point with independent-particle optics (28 atoms, 80 k-points, 1 k-point for the optics, 41 empty bands): 16 s on 16 vCPUs (AMD EPYC).", "Together these used 14 vCPU-minutes."]}}